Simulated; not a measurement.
{"formula": "MoMn5", "space_group": "F-43m", "property": "relaxed structure and formation energy", "method": {"name": "r²SCAN", "program": "dft", "known_error": "On magnetic metals in our tests, it missed measured formation enthalpies by 0.08 eV per atom and volumes by 2% on average. Its competing phases and elements may have used any of our builds. Put on one zero, their energies agreed within 0.13 meV per atom in nine of ten, but about one magnetic run in fifty ended in another state."}, "notes": ["A learned potential took the relaxation's first steps, and DFT finished it. No distortion of lower symmetry was looked for, except any that an order of spins or orbitals brings, so the crystal may be unstable against one.", "The hull is built from a list of measured and predicted phases of these elements, in the same method. Most of those were relaxed by a learned potential and then loosely by DFT, which in a few left the potential's cell as it was.", "In our tests the cohesive energies of 22 transition metals missed by 0.4 eV per atom on average, and a compound carries its elements' errors in proportion.", "The states at the Fermi level are averaged over about 0.1 eV.", "A label such as Mn1 counts that element's sites, in the structure's order.", "The formation energy is relative to bcc Mo and antiferromagnetic δ-Mn (lower in r²SCAN than its usual form).", "Our list of phases has no other structure of this formula, so none was compared.", "r²SCAN can give a metal moments that are too large, or that the real one lacks, and can choose the wrong order.", "r²SCAN's large moments on Mn made several metals' volumes over 5% too large in our tests."], "caution": "Some of these results are doubtful; see the notes after them.", "values": {"formation_energy_eV_per_atom": 0.145, "energy_above_hull_meV_per_atom": 145, "cohesive_energy_eV_per_atom": 3.48, "band_gap_eV": 0.0, "states_at_fermi_level_per_eV_per_atom": 0.75, "unenhanced_sommerfeld_coefficient_mJ_per_K2_per_mol_of_atoms": 1.77, "density_g_per_cm3": 7.9, "volume_Å3_per_atom": 12.99, "magnetic_order": "antiferromagnetic", "kind_of_order_is_decided_in_this_method": true, "net_moment_μB_per_formula_unit": 0.0, "dimensions_of_bonding": 3, "is_polar": false, "nearest_neighbours_Å": {"Mn–Mn": 2.36, "Mo–Mn": 2.81}, "neighbours": {"Mo": "16 Mn (12 at 2.81 and 4 at 2.94 Å)", "Mn1": "12 Mn at 2.81 Å and 4 Mo at 2.94 Å", "Mn2": "9 Mn (3 at 2.36, 3 at 2.43 and 3 at 2.81 Å) and 3 Mo at 2.81 Å [icosahedron]"}, "lowest_mixture_of_other_formulas": [{"formula": "Mn", "share_of_atoms": 0.833}, {"formula": "Mo", "share_of_atoms": 0.167}], "energy_above_that_mixture_meV_per_atom": 145}, "structure": {"cell": {"a": 6.781}, "sites": [["Mo", "4a", 0, 0, 0], ["Mn", "4c", 0.25, 0.25, 0.25], ["Mn", "16e", 0.6232, 0.6232, 0.6232]], "relaxed_in": "r²SCAN", "before_relaxation": {"source": "a calculated one from the Alexandria database", "space_group": "F-43m", "cell": {"a": 6.613}, "sites": [["Mo", "4a", 0, 0, 0], ["Mn", "4c", 0.25, 0.25, 0.25], ["Mn", "16e", 0.6234, 0.6234, 0.6234]]}}, "notes_on_the_results": {"notes": ["The relaxed crystal is itself among the listed phases, one from Alexandria.", "In its magnetic order, a distortion strains the crystal by up to 1.2% and shifts atoms by up to 0.04 Å, which is averaged out in the structure that is given."]}, "run_times": {"relaxation_and_ground_state": ["The learned potential PET-OMat, first guess at the structure, which DFT may not use (6 atoms): 11 s on 4 vCPUs (AMD EPYC).", "r²SCAN single point, 4 runs (6 atoms, spin-polarised): from 8 s (5×5×5 k-mesh) to 17 s (432 k-points, light settings) on 4 vCPUs (AMD EPYC), summing to 56 s.", "r²SCAN relaxation, 2 runs (6 atoms, 8×8×8 k-mesh, spin-polarised): 16 s (5 steps) and 21 s (9 steps) on 4 vCPUs (AMD EPYC).", "r²SCAN relaxation, 3 runs (spin-polarised): from 16 s (6 atoms, 8×8×8 k-mesh, 8 steps) to 45 s (12 atoms, 256 k-points, 7 steps) on 16 vCPUs (AMD EPYC), summing to 89 s.", "r²SCAN single point, 19 runs (spin-polarised): from 7 s (6 atoms, 432 k-points, light settings) to 28 s (12 atoms, 216 k-points, light settings) on 4 vCPUs (AMD EPYC), summing to 5.4 min.", "r²SCAN single point (12 atoms, 576 k-points, spin-polarised): 16 s on 16 vCPUs (AMD EPYC).", "r²SCAN single point with band energies (12 atoms, 576 k-points, bands at 149 k-points, spin-polarised): 28 s on 16 vCPUs (AMD EPYC).", "Together these used 64 vCPU-minutes."]}}